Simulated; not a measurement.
{"formula": "Sr2FePdO6", "space_group": "R-3", "property": "lattice thermal conductivity", "of": {"temperature_K": 600}, "method": {"name": "the phonons' Boltzmann equation with three-phonon, four-phonon and isotope scattering but none by electrons or spins, and wave-like tunnelling between branches, on forces from r²SCAN+U", "program": "The DFT code, phono3py 4.13 and FourPhonon 1.3, with our own scripts for the force constants", "known_error": "In our tests near 300 K, some in PBEsol, crystals that were too anharmonic for this method or had imaginary modes came out at 0.3 to 4 times the measured value."}, "notes": ["The crystal is taken as perfectly ordered, and any mixing of its elements on one kind of site, as in a solid solution, would usually lower the conductivity, and greatly if their masses differ widely.", "The supercells' electrons are smeared by 0.2 eV, which weakens any anomaly that comes from the Fermi surface.", "Wavevectors q are in the reciprocal axes of the conventional cell.", "The remaining notes are on the crystal's structure and ground state.", "r²SCAN+U can choose the wrong magnetic order, or give one to a crystal that really has none."], "caution": "Some of these results are doubtful; see the notes after them.", "structure": {"cell": {"a": 5.573, "c": 13.441}, "sites": [["Sr", "6c", 0, 0, 0.2501], ["Fe", "3a", 0, 0, 0], ["Pd", "3b", 0, 0, 0.5], ["O", "18f", 0.0013, 0.4569, 0.7493]], "relaxed_in": "r²SCAN+U (U = 2.5 eV on Fe)", "starting_structure": "a calculated one from the Alexandria database"}, "values": {"conductivity_W_per_m_K": null}, "ground_state": {"method": "r²SCAN+U", "program": "dft", "energy_above_hull_meV_per_atom": 37, "magnetic_order": "ferrimagnetic"}, "notes_on_the_results": {"notes": ["Those differ slightly, which adds to the error of any difference between the runs, and can by itself fail a check.", "The conductivity isn't settled, since at 600 K the calculated widths of its phonons are on average 16.2% of their frequencies, counting none as over 100%, and we trust this perturbation theory only up to 8%. Without four-phonon scattering, whose calculated rates are unsure once they are so high, the mean width would be 10.1%. The fitted force constants give no imaginary phonon.", "The solution itself came to 1.09 W/(m K), as a mean over directions. That and the figures below may be far off, and count as no values. In our tests, crystals that were too anharmonic mostly came out at 0.4 to 0.9 times their measured conductivities, but CuI at 4 times. The force constants were fitted to the forces in 68 randomly displaced supercells, without the long-range forces of Born charges, which need a gap.", "By direction, the solution came to 1.09 W/(m K) in the plane of a and b, and 1.08 along c.", "The forces are those of the ferrimagnetic state that was calculated, at 0 K. Its spins or orbitals then have less symmetry than the crystal, so the fit averages the force constants over their domains, and misses the harmonic forces by 3.4%. Heat that the spins carry is left out, and so is their scattering of phonons. That scattering would lower the lattice's part, above all where the spins are disordered. In r²SCAN+U the crystal has no gap, or one of under 0.1 eV. Heat that electrons carry, which is most of a good metal's, is left out, and so is their scattering of phonons. In our test, InAs, InSb and black phosphorus, whose calculated gaps are under 0.1 eV, came within 13% of their measured conductivities. Cu, TiC and θ-TaN came within 15% of the lattice's part in published calculations that have that scattering, but W was 4 times as high. Al was about 2 to 3.5 times as high as published even without it. TiN, HfN, TaC and NbC, which were checked for their high values, were 4 to 9 times as high as published lattice parts.", "The heat capacity is 3.27 MJ/(m³ K). In displacements as large as classical thermal motion's, the cubic forces are 29% of the harmonic ones. The strongest bonds set that figure, which says little of a loosely held atom. Over all the modes, most of which carry little heat, the phonons' widths are on average 16.2% of their frequencies, and would be 10.1% without four-phonon scattering. Four-phonon collisions make 34% of the scattering of those that carry the heat.", "Half of the heat is carried by phonons below 99 cm⁻¹, and nine tenths below 329, in a spectrum that reaches 605 and whose widest gap runs from 395 to 488. Half is carried by free paths of over 0.50 nm, in modes that hold 6.4% of the heat capacity. Half is carried by phonons that are faster than 2.1 km/s, and half by those that live longer than 0.25 ps. These medians follow whichever modes still carry the heat, so more scattering can raise them.", "By frequency, in steps of 50 cm⁻¹ from zero, the shares of the heat are 16, 34, 9, 13, 8, 7, 5 and 3%, with 5% above 400. By branch, counted from the lowest at each wavevector, the first 6 carry 16, 25, 10, 2, 2 and 1%, and the other 24 together 44%.", "These are the 8 modes with the largest shares of the heat on this mesh of 1,215 wavevectors, each with its number of equivalent wavevectors, its frequency, speed and lifetime, and their joint share: branch 1 at q = (1/9, 0, 0), ×6, 16 cm⁻¹, 5.2 km/s, 0.82 ps, 1.9%; branch 2 at q = (1/9, 0, 0), ×6, 22 cm⁻¹, 4.9 km/s, 0.85 ps, 1.8%; branch 2 at q = (0, 1/9, 1/5), ×6, 30 cm⁻¹, 4.2 km/s, 1.3 ps, 1.5%; branch 3 at q = (1/9, 0, 1/5), ×6, 58 cm⁻¹, 5.9 km/s, 0.51 ps, 1.2%; branch 3 at q = (0, 0, 1/5), ×2, 31 cm⁻¹, 6.2 km/s, 1.5 ps, 1.0%; branch 3 at q = (0, 0, 2/5), ×2, 60 cm⁻¹, 5.7 km/s, 1.6 ps, 0.9%; branch 3 at q = (1/9, 0, 0), ×6, 42 cm⁻¹, 5.6 km/s, 0.30 ps, 0.8%; branch 2 at q = (1/9, 0, 1/5), ×6, 27 cm⁻¹, 3.6 km/s, 0.91 ps, 0.8%. The modes nearest Γ also stand for the longer waves that the mesh misses, so their shares, and those of the lowest frequencies, depend on the mesh. The four-phonon rates are sampled at random, so the lifetime and share of a mode that is scattered mostly that way can be far off.", "It would be 27% higher without four-phonon scattering, the same with one isotope of each element, and 1% lower by relaxation times, which treat every collision as resisting the flow. Tunnelling between modes gives 62% of it, or 0.68 W/(m K), which is left out of the shares of the heat above. In grains of 100 nm, whose walls scatter every phonon, it is 1.08 W/(m K), or 99% as much. That includes 0.68 W/(m K) of tunnelling, which was calculated again with the walls' scattering added to the modes' widths. Of the heat in those grains, tunnelling aside, half is carried below 100 cm⁻¹ and nine tenths below 331, and the lowest three branches carry 50%. Tunnelling isn't calculated again for the mean values without four-phonon scattering and with one isotope of each element, but is held at 0.68 W/(m K).", "By the fitted force constants, the lowest optical mode at Γ is 48 cm⁻¹, with 94% of its kinetic energy on O; and the lowest mode of the waves that double the cell, at q = (0, 1/2, 1), is 43 cm⁻¹, with 62% of its kinetic energy on O and 38% on Sr. A mode can be low because its atoms are heavy, so these shares needn't show which atom is held most loosely.", "At 600 K its phonons are strongly damped. Heat then also shifts their frequencies, which is left out, and can change the value by a third or more.", "A separate calculation of its harmonic spectrum, by frozen waves, found no imaginary mode at its own wavevectors.", "The remaining notes are on the crystal's structure and ground state.", "In its magnetic order, a distortion shifts atoms by up to 0.02 Å, which is averaged out in the structure that is given.", "The crystal comes out as a metal with its U, which suits insulators: a U favours moments, and an order of charges or orbitals that would open a gap can be missed."]}, "run_times": {"this_property": ["Drawing of randomly displaced supercells: 2 s on 4 vCPUs (Intel Xeon).", "r²SCAN+U single point, 73 runs (spin-polarised): from 72 s (60 atoms, 3×3×3 k-mesh) to 17 min (100 atoms, 30 k-points) on 16 vCPUs (AMD EPYC), summing to 4.4 h.", "r²SCAN+U single point (80 atoms, 30 k-points, spin-polarised): 17 min on 16 vCPUs (AMD EPYC).", "phono3py and FourPhonon, phonon Boltzmann transport with three-phonon scattering and randomly sampled four-phonon processes, after a fit of force constants to given forces (10 atoms, 1,215 three-phonon q-points): 5.7 min on 16 vCPUs (AMD EPYC).", "Together these used 77 vCPU-hours."]}}